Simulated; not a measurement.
{"formula": "TaRuIrZn", "space_group": "F-43m", "property": "Mössbauer parameters", "of": {"nucleus": "193Ir"}, "method": {"name": "r²SCAN", "program": "dft", "known_error": "In our tests its isomer shifts missed 7 measured ones by 0.12 mm/s on average, of a range of 2.5, but none was in an alloy."}, "notes": ["The parameters are for atoms at rest. They are calculated with harder PAW data than usual. Velocities are for the γ ray of 73 keV.", "The isomer shift is against Ir metal, from the density at the nucleus by a straight line that is fitted to the measured shifts of 7 sites. So few sites make the known error itself unsure, and five of them are complex ions, which we calculated in salts of our own choice.", "The values leave out spin–orbit coupling."], "values": {"sites": {"Ir": {"isomer_shift_mm_per_s": 0.26, "quadrupole_splitting_mm_per_s": 0}}}, "structure": {"cell": {"a": 6.162}, "sites": [["Ta", "4a", 0, 0, 0], ["Ru", "4c", 0.25, 0.25, 0.25], ["Ir", "4d", 0.75, 0.75, 0.75], ["Zn", "4b", 0.5, 0.5, 0.5]], "relaxed_in": "r²SCAN", "starting_structure": "a calculated one from the Open Quantum Materials Database"}, "ground_state": {"method": "r²SCAN", "program": "dft", "energy_above_hull_meV_per_atom": 0, "magnetic_order": "none"}, "notes_on_the_results": {"notes": ["By Löwdin's projections, Ir's d orbitals hold 8.08 electrons. These counts move charge from anions to cations, so they compare only between sites with like neighbours, and to about 0.03 electron."]}, "run_times": {"this_property": ["r²SCAN single point with electric field gradients, 2 runs (4 atoms, 800 eV cutoff): 54 s (19×19×19 k-mesh) and 1.8 min (26×26×26 k-mesh) on 4 vCPUs (AMD EPYC).", "r²SCAN single point (4 atoms, 15×15×15 k-mesh): 12 s on 4 vCPUs (AMD EPYC).", "Together these used 12 vCPU-minutes."]}}